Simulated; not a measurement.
{"pair": "Mn–Au", "atomic_numbers": [25, 79], "series": ["Short-range repulsion between Mn and another atom", "Short-range repulsion between Au and another atom"], "about": "The energy of two neutral atoms as they're pushed together, over that of the separate atoms in the same method. It sets how an ion scatters and slows in plasma etching, sputtering and implantation. Each value is that of the lowest electronic state found with the nuclei at rest. A real collision can be too fast to stay in that state, and can eject electrons, and in a solid the neighbours change the last few eV.", "method": "All-electron calculations in PySCF, spin-unrestricted, with scalar relativity (spin-free X2C), Gaussian nuclei, density fitting and no spin–orbit coupling. The basis is Dyall's uncontracted all-electron triple-zeta one, to which we added even-tempered diffuse functions, and d and f functions in its gaps. It has no counterpoise correction. Of the functionals, r²SCAN is the main one, and only ωB97M-V has a term for dispersion.", "search": "At each distance r²SCAN searched the spins and the numbers of filled σ, π, δ and φ orbitals, in the like double-zeta basis, with real orbitals and the symmetry C2v. It moved one electron at a time, tried the neighbouring distances' configurations and orbitals, and tried opposite spins on the two atoms. The other methods ranked up to twelve of its configurations within 2 eV of its lowest, in that basis. Its own lowest few and each of theirs were then run in the triple-zeta basis, where each method gives its lowest. They all start from r²SCAN's orbitals, so they can miss a state that it puts higher or lacks, as where Hartree–Fock would part the two spins further, or slide into another of the same symmetry. No solution's stability was tested, so one may be a saddle point, and too high. For each free atom, up to eight within 2 eV were run in every method. A d-block atom was also run from every high-spin filling of its s and d orbitals, and of their hybrids. Under about 100 eV, Hartree–Fock then made a like search of its own for the pair, and gives the lower of its two results. MP2 and CCSD(T) weren't run on that search's states.", "correlated_methods": "CCSD(T) is unrestricted MP2 in the triple-zeta basis, plus the difference between CCSD(T) and MP2 in the double-zeta one, without its highest empty orbitals. For the pair it's the lowest over the configurations that are lowest in r²SCAN, ωB97M-V or MP2. A run with an amplitude over 0.6 has broken down, and isn't counted, for the pair or for an atom. CCSD(T) also needs the same Hartree–Fock determinant in both bases. So under 100 eV it isn't given where a jump in the difference between their MP2 correlation energies suggests otherwise, as at about 0.2% of points. MP2 and CCSD(T) correlate the outer 18 of the 104 electrons, and are given only at distances where a gap still lies between those and the rest. In MP2 tests of four heavy pairs that freeze shallow shells, that raised the repulsion by up to 4% at 20 to 110 eV, and by up to 16% at a few eV.", "formulas": "ZBL, Kr–C and Molière aren't calculations of this pair. They're the general screened Coulomb formulas that simulators of sputtering and implantation use, with the last two on Firsov's screening length, as in SDTrimSP's manual (Mutzke et al., report IPP 2019-02).", "numerical_checks": "A sample of 89 pairs was searched again, about twice as widely. Atoms with open d shells are the hardest to search, and there is one such atom in 39 of those pairs, and two in 14. Of the sample's 1845 distances, the second search was over 0.05 eV lower at 5 (at worst by 0.08 eV, for Mg–La at 2.2 Å, or 4% of its energy of 2.11 eV), and the first at 4 (at worst by 0.12 eV, for Br–Zr at 2 Å, or 7.1% of its energy of -1.67 eV). At 24 test geometries of 12 pairs, a much finer grid, exact integrals on the same density, and dropping fewer nearly dependent functions each moved r²SCAN's repulsion by at most 0.004 eV, and at most 0.7%.", "lab_check": "This sort of pair hasn't been checked against measurements, which we have only for pairs of noble gases. Pairs of noble gases missed our check against 26 curves of 14 pairs, which were fitted to the scattering of fast beams between 1954 and 1974, and mostly come from one review (Leonas, Sov. Phys. Usp. 15, 266 (1973)). At the middles of those curves, from 0.4 to 78 eV, r²SCAN's closest approach is off by a mean 5.4% (the mark was 5%, the signed mean is +3.7% and the worst 13%), CCSD(T)'s by 5.4% and the ZBL formula's by 9.7%. In its changes between pairs, of a mean 0.61 Å, r²SCAN is off by 21% (the mark was a third), with the right sign in 219 of the 222 over 0.1 Å.", "free_atoms_in_r²SCAN": {"Mn": {"spin": 5, "highest_filled_level_eV": -4.55}, "Au": {"spin": 1, "highest_filled_level_eV": -6.33}}, "energies_eV": [{"distance_Å": 0.3, "r²SCAN": 10830.9, "LDA": 10808.0, "PBE0": 10825.7, "ωB97M-V": 10830.6, "Hartree–Fock": 10841.5, "MP2": 10836.3, "CCSD(T)": 10837.2, "ZBL": 11700.0, "Kr–C": 10756.3, "Molière": 11550.5}, {"distance_Å": 0.35, "r²SCAN": 7182.7, "LDA": 7163.6, "PBE0": 7178.9, "ωB97M-V": 7182.8, "Hartree–Fock": 7193.7, "MP2": 7187.1, "CCSD(T)": 7188.4, "ZBL": 7813.5, "Kr–C": 7144.9, "Molière": 8041.7}, {"distance_Å": 0.4, "r²SCAN": 4876.4, "LDA": 4861.6, "PBE0": 4873.5, "ωB97M-V": 4876.6, "Hartree–Fock": 4883.3, "ZBL": 5402.1, "Kr–C": 4903.1, "Molière": 5770.2}, {"distance_Å": 0.45, "r²SCAN": 3423.4, "LDA": 3411.2, "PBE0": 3421.4, "ωB97M-V": 3424.0, "Hartree–Fock": 3429.4, "ZBL": 3839.8, "Kr–C": 3454.4, "Molière": 4229.8}, {"distance_Å": 0.5, "r²SCAN": 2471.7, "LDA": 2461.3, "PBE0": 2470.3, "ωB97M-V": 2472.7, "Hartree–Fock": 2477.7, "ZBL": 2791.5, "Kr–C": 2487.5, "Molière": 3149.7}, {"distance_Å": 0.6, "r²SCAN": 1343.7, "LDA": 1335.7, "PBE0": 1343.2, "ωB97M-V": 1345.4, "Hartree–Fock": 1350.5, "ZBL": 1554.7, "Kr–C": 1358.9, "Molière": 1805.7}, {"distance_Å": 0.7, "r²SCAN": 743.0, "LDA": 737.2, "PBE0": 742.8, "ωB97M-V": 744.6, "Hartree–Fock": 748.8, "ZBL": 912.6, "Kr–C": 782.8, "Molière": 1067.6}, {"distance_Å": 0.8, "r²SCAN": 426.8, "LDA": 422.4, "PBE0": 427.0, "ωB97M-V": 428.4, "Hartree–Fock": 432.5, "ZBL": 557.1, "Kr–C": 468.6, "Molière": 645.0}, {"distance_Å": 0.9, "r²SCAN": 255.2, "LDA": 251.3, "PBE0": 255.5, "ωB97M-V": 256.6, "Hartree–Fock": 261.3, "MP2": 257.1, "CCSD(T)": 257.9, "ZBL": 350.7, "Kr–C": 288.6, "Molière": 396.0}, {"distance_Å": 1.0, "r²SCAN": 157.0, "LDA": 153.5, "PBE0": 157.5, "ωB97M-V": 158.4, "Hartree–Fock": 163.8, "MP2": 158.6, "CCSD(T)": 159.8, "ZBL": 226.5, "Kr–C": 181.4, "Molière": 246.2}, {"distance_Å": 1.1, "r²SCAN": 98.8, "LDA": 95.47, "PBE0": 99.38, "ωB97M-V": 100.1, "Hartree–Fock": 106.2, "MP2": 99.89, "CCSD(T)": 101.4, "ZBL": 149.6, "Kr–C": 115.9, "Molière": 154.6}, {"distance_Å": 1.2, "r²SCAN": 63.57, "LDA": 60.4, "PBE0": 64.28, "ωB97M-V": 64.89, "Hartree–Fock": 71.33, "MP2": 64.12, "CCSD(T)": 65.82, "ZBL": 100.8, "Kr–C": 74.87, "Molière": 97.87}, {"distance_Å": 1.3, "r²SCAN": 41.43, "LDA": 38.6, "PBE0": 42.63, "ωB97M-V": 43.18, "Hartree–Fock": 48.94, "MP2": 42.22, "CCSD(T)": 44.05, "ZBL": 69.14, "Kr–C": 48.84, "Molière": 62.41}, {"distance_Å": 1.4, "r²SCAN": 26.34, "LDA": 24.21, "PBE0": 27.59, "ωB97M-V": 28.37, "Hartree–Fock": 33.45, "MP2": 28.01, "CCSD(T)": 28.89, "ZBL": 48.22, "Kr–C": 32.1, "Molière": 40.03}, {"distance_Å": 1.5, "r²SCAN": 16.63, "LDA": 14.71, "PBE0": 17.88, "ωB97M-V": 18.62, "Hartree–Fock": 22.12, "MP2": 18.44, "CCSD(T)": 18.93, "ZBL": 34.14, "Kr–C": 21.22, "Molière": 25.81}, {"distance_Å": 1.6, "r²SCAN": 9.784, "LDA": 8.44, "PBE0": 10.81, "ωB97M-V": 11.61, "Hartree–Fock": 14.38, "MP2": 11.23, "CCSD(T)": 11.62, "ZBL": 24.5, "Kr–C": 14.11, "Molière": 16.71}, {"distance_Å": 1.8, "r²SCAN": 2.068, "LDA": 1.145, "PBE0": 2.99, "ωB97M-V": 3.731, "Hartree–Fock": 5.649, "MP2": 3.193, "CCSD(T)": 3.539, "ZBL": 13.08, "Kr–C": 6.309, "Molière": 7.088}, {"distance_Å": 2.0, "r²SCAN": -1.175, "LDA": -1.811, "PBE0": -0.367, "ωB97M-V": 0.314, "Hartree–Fock": 1.659, "MP2": -0.357, "CCSD(T)": 0.001, "ZBL": 7.263, "Kr–C": 2.859, "Molière": 3.044}, {"distance_Å": 2.2, "r²SCAN": -2.39, "LDA": -2.823, "PBE0": -1.688, "ωB97M-V": -1.064, "Hartree–Fock": -0.116, "MP2": -1.79, "CCSD(T)": -1.438, "ZBL": 4.157, "Kr–C": 1.309, "Molière": 1.32}], "closest_approach": {"about": "The turning point of a head-on collision with that energy in the centre-of-mass frame, by interpolating each method's energies.", "values": [{"energy_eV": 1, "distance_Å": {"r²SCAN": 1.849, "LDA": 1.807, "PBE0": 1.896, "ωB97M-V": 1.943, "Hartree–Fock": 2.046, "MP2": 1.902, "CCSD(T)": 1.923, "ZBL": 2.747, "Kr–C": 2.269, "Molière": 2.267}, "formulas'_errors_in_%_of_r²SCAN's_distance": {"ZBL": 48.6, "Kr–C": 22.8, "Molière": 22.6}, "of_the_methods_but_Hartree–Fock": {"spread_in_%_of_r²SCAN's_distance": 7.4, "against_ZBL": "all stop the atoms closer together"}}, {"energy_eV": 3, "distance_Å": {"r²SCAN": 1.764, "LDA": 1.73, "PBE0": 1.8, "ωB97M-V": 1.831, "Hartree–Fock": 1.919, "MP2": 1.808, "CCSD(T)": 1.822, "ZBL": 2.321, "Kr–C": 1.988, "Molière": 2.003}, "formulas'_errors_in_%_of_r²SCAN's_distance": {"ZBL": 31.6, "Kr–C": 12.7, "Molière": 13.6}, "of_the_methods_but_Hartree–Fock": {"spread_in_%_of_r²SCAN's_distance": 5.7, "against_ZBL": "all stop the atoms closer together"}}, {"energy_eV": 10, "distance_Å": {"r²SCAN": 1.596, "LDA": 1.571, "PBE0": 1.615, "ωB97M-V": 1.63, "Hartree–Fock": 1.681, "MP2": 1.622, "CCSD(T)": 1.629, "ZBL": 1.89, "Kr–C": 1.685, "Molière": 1.719}, "formulas'_errors_in_%_of_r²SCAN's_distance": {"ZBL": 18.4, "Kr–C": 5.6, "Molière": 7.7}, "of_the_methods_but_Hartree–Fock": {"spread_in_%_of_r²SCAN's_distance": 3.6, "against_ZBL": "all stop the atoms closer together"}}, {"energy_eV": 30, "distance_Å": {"r²SCAN": 1.371, "LDA": 1.355, "PBE0": 1.381, "ωB97M-V": 1.387, "Hartree–Fock": 1.427, "MP2": 1.383, "CCSD(T)": 1.391, "ZBL": 1.539, "Kr–C": 1.416, "Molière": 1.466}, "formulas'_errors_in_%_of_r²SCAN's_distance": {"ZBL": 12.2, "Kr–C": 3.3, "Molière": 6.9}, "of_the_methods_but_Hartree–Fock": {"spread_in_%_of_r²SCAN's_distance": 2.7, "against_ZBL": "all stop the atoms closer together"}}, {"energy_eV": 100, "distance_Å": {"r²SCAN": 1.097, "LDA": 1.09, "PBE0": 1.099, "ωB97M-V": 1.1, "Hartree–Fock": 1.115, "MP2": 1.1, "CCSD(T)": 1.103, "ZBL": 1.202, "Kr–C": 1.133, "Molière": 1.195}, "formulas'_errors_in_%_of_r²SCAN's_distance": {"ZBL": 9.5, "Kr–C": 3.3, "Molière": 8.9}, "of_the_methods_but_Hartree–Fock": {"spread_in_%_of_r²SCAN's_distance": 1.2, "against_ZBL": "all stop the atoms closer together"}}, {"energy_eV": 300, "distance_Å": {"r²SCAN": 0.868, "LDA": 0.865, "PBE0": 0.868, "ωB97M-V": 0.869, "Hartree–Fock": 0.872, "ZBL": 0.935, "Kr–C": 0.892, "Molière": 0.958}, "formulas'_errors_in_%_of_r²SCAN's_distance": {"ZBL": 7.7, "Kr–C": 2.8, "Molière": 10.4}, "of_the_methods_but_Hartree–Fock": {"spread_in_%_of_r²SCAN's_distance": 0.4, "against_ZBL": "all stop the atoms closer together"}}, {"energy_eV": 1000, "distance_Å": {"r²SCAN": 0.649, "LDA": 0.648, "PBE0": 0.649, "ωB97M-V": 0.65, "Hartree–Fock": 0.65, "ZBL": 0.682, "Kr–C": 0.655, "Molière": 0.713}, "formulas'_errors_in_%_of_r²SCAN's_distance": {"ZBL": 5.1, "Kr–C": 0.8, "Molière": 9.8}, "of_the_methods_but_Hartree–Fock": {"spread_in_%_of_r²SCAN's_distance": 0.2, "against_ZBL": "all stop the atoms closer together"}}, {"energy_eV": 3000, "distance_Å": {"r²SCAN": 0.4699, "LDA": 0.4693, "PBE0": 0.4698, "ωB97M-V": 0.4699, "Hartree–Fock": 0.4702, "ZBL": 0.4884, "Kr–C": 0.4711, "Molière": 0.508}, "formulas'_errors_in_%_of_r²SCAN's_distance": {"ZBL": 3.9, "Kr–C": 0.3, "Molière": 8.2}, "of_the_methods_but_Hartree–Fock": {"spread_in_%_of_r²SCAN's_distance": 0.1, "against_ZBL": "all stop the atoms closer together"}}]}, "momentum_transfer_cross_section": {"about": "The classical scattering integral of 1 − cos θ over the impact area, at that energy in the centre-of-mass frame, by our own quadrature. A calculated curve counts only where it's positive, so the pair's attraction is left out. The nuclear stopping is the energy that the moving atom loses to one at rest, integrated over the impact area, and so is that area times half its loss in a head-on collision. It's for the elements' mean masses, and leaves out electronic stopping.", "values": [{"energy_eV": 100, "area_Å²": {"r²SCAN": 4.4, "LDA": 4.32, "PBE0": 4.42, "ωB97M-V": 4.43, "Hartree–Fock": 4.6, "MP2": 4.41, "CCSD(T)": 4.46, "ZBL": 5.26, "Kr–C": 4.62, "Molière": 5.07}, "formulas'_errors_in_%_of_r²SCAN's_area": {"ZBL": 19.6, "Kr–C": 5.1, "Molière": 15.3}, "nuclear_stopping": {"Mn on Au": {"energy_in_the_laboratory_eV": 128, "eV_Å²": {"r²SCAN": 192.0, "ZBL": 229.0}}, "Au on Mn": {"energy_in_the_laboratory_eV": 459, "eV_Å²": {"r²SCAN": 687.0, "ZBL": 822.0}}}}, {"energy_eV": 300, "area_Å²": {"r²SCAN": 2.78, "LDA": 2.76, "PBE0": 2.78, "ωB97M-V": 2.79, "Hartree–Fock": 2.82, "ZBL": 3.25, "Kr–C": 2.94, "Molière": 3.35}, "formulas'_errors_in_%_of_r²SCAN's_area": {"ZBL": 16.8, "Kr–C": 5.8, "Molière": 20.4}, "nuclear_stopping": {"Mn on Au": {"energy_in_the_laboratory_eV": 384, "eV_Å²": {"r²SCAN": 364.0, "ZBL": 425.0}}, "Au on Mn": {"energy_in_the_laboratory_eV": 1376, "eV_Å²": {"r²SCAN": 1310.0, "ZBL": 1530.0}}}}, {"energy_eV": 1000, "area_Å²": {"r²SCAN": 1.59, "LDA": 1.59, "PBE0": 1.59, "ωB97M-V": 1.59, "Hartree–Fock": 1.59, "ZBL": 1.79, "Kr–C": 1.65, "Molière": 1.94}, "formulas'_errors_in_%_of_r²SCAN's_area": {"ZBL": 12.5, "Kr–C": 3.4, "Molière": 21.9}, "nuclear_stopping": {"Mn on Au": {"energy_in_the_laboratory_eV": 1279, "eV_Å²": {"r²SCAN": 694.0, "ZBL": 781.0}}, "Au on Mn": {"energy_in_the_laboratory_eV": 4585, "eV_Å²": {"r²SCAN": 2490.0, "ZBL": 2800.0}}}}, {"energy_eV": 3000, "area_Å²": {"r²SCAN": 0.881, "LDA": 0.879, "PBE0": 0.881, "ωB97M-V": 0.881, "Hartree–Fock": 0.882, "ZBL": 0.956, "Kr–C": 0.886, "Molière": 1.05}, "formulas'_errors_in_%_of_r²SCAN's_area": {"ZBL": 8.5, "Kr–C": 0.5, "Molière": 18.9}, "nuclear_stopping": {"Mn on Au": {"energy_in_the_laboratory_eV": 3837, "eV_Å²": {"r²SCAN": 1150.0, "ZBL": 1250.0}}, "Au on Mn": {"energy_in_the_laboratory_eV": 13756, "eV_Å²": {"r²SCAN": 4130.0, "ZBL": 4480.0}}}}]}, "electronic_states": {"about": "In r²SCAN. The screening is the energy as a share of the bare nuclei's repulsion. The spin is the excess of electrons with one spin over those with the other, or 2S. Where S² is well over S(S + 1), the determinant mixes several spin states, and its spin needn't be the true ground state's. Other methods' spins are given where their lowest configuration's differs. A dipole is positive if the second atom's end is. The next configuration's energy is over the lowest's, and is given only where one that was run lies within 1 eV. It has to differ in its numbers of σ, π, δ or φ electrons, or of doubly filled orbitals.", "values": [{"distance_Å": 0.3, "screening": 0.114, "electrons": "36 σ, 44 π, 20 δ, 4 φ", "spin": 0, "S²": 0.0, "highest_filled_level_eV": -6.21, "dipole_D": -0.09, "starts_tried": 5}, {"distance_Å": 0.35, "screening": 0.0884, "electrons": "36 σ, 44 π, 20 δ, 4 φ", "spin": 0, "S²": 0.0, "highest_filled_level_eV": -5.86, "dipole_D": -0.74, "starts_tried": 5}, {"distance_Å": 0.4, "screening": 0.0686, "electrons": "36 σ, 44 π, 20 δ, 4 φ", "spin": 0, "S²": 0.0, "highest_filled_level_eV": -4.32, "dipole_D": -0.2, "spin_in_other_methods": {"Hartree–Fock": 2}, "next_configuration_eV": 0.36, "starts_tried": 9}, {"distance_Å": 0.45, "screening": 0.0542, "electrons": "36 σ, 44 π, 20 δ, 4 φ", "spin": 0, "S²": 0.0, "highest_filled_level_eV": -4.41, "dipole_D": 0.65, "spin_in_other_methods": {"Hartree–Fock": 2}, "next_configuration_eV": 0.13, "starts_tried": 10}, {"distance_Å": 0.5, "screening": 0.0435, "electrons": "37 σ, 43 π, 20 δ, 4 φ", "spin": 2, "S²": 2.01, "highest_filled_level_eV": -4.38, "dipole_D": 2.94, "spin_in_other_methods": {"LDA": 0, "PBE0": 0, "ωB97M-V": 0}, "next_configuration_eV": 0.03, "starts_tried": 13}, {"distance_Å": 0.6, "screening": 0.0283, "electrons": "38 σ, 42 π, 20 δ, 4 φ", "spin": 2, "S²": 2.33, "highest_filled_level_eV": -5.27, "dipole_D": -1.5, "next_configuration_eV": 0.76, "starts_tried": 16}, {"distance_Å": 0.7, "screening": 0.0183, "electrons": "38 σ, 42 π, 20 δ, 4 φ", "spin": 2, "S²": 2.05, "highest_filled_level_eV": -4.39, "dipole_D": -2.13, "starts_tried": 24}, {"distance_Å": 0.8, "screening": 0.012, "electrons": "38 σ, 42 π, 20 δ, 4 φ", "spin": 2, "S²": 2.04, "highest_filled_level_eV": -4.06, "dipole_D": -1.98, "starts_tried": 17}, {"distance_Å": 0.9, "screening": 0.00808, "electrons": "38 σ, 42 π, 20 δ, 4 φ", "spin": 2, "S²": 2.04, "highest_filled_level_eV": -3.97, "dipole_D": -1.98, "starts_tried": 17}, {"distance_Å": 1.0, "screening": 0.00552, "electrons": "38 σ, 42 π, 20 δ, 4 φ", "spin": 2, "S²": 2.03, "highest_filled_level_eV": -4.22, "dipole_D": -2.0, "next_configuration_eV": 0.76, "starts_tried": 17}, {"distance_Å": 1.1, "screening": 0.00382, "electrons": "38 σ, 42 π, 20 δ, 4 φ", "spin": 2, "S²": 2.03, "highest_filled_level_eV": -4.14, "dipole_D": -1.95, "next_configuration_eV": 0.33, "starts_tried": 21}, {"distance_Å": 1.2, "screening": 0.00268, "electrons": "39 σ, 41 π, 20 δ, 4 φ", "spin": 2, "S²": 2.01, "highest_filled_level_eV": -4.19, "dipole_D": 1.04, "next_configuration_eV": 0.19, "starts_tried": 20}, {"distance_Å": 1.3, "screening": 0.00189, "electrons": "39 σ, 42 π, 19 δ, 4 φ", "spin": 4, "S²": 6.01, "highest_filled_level_eV": -3.63, "dipole_D": 1.13, "spin_in_other_methods": {"LDA": 2, "PBE0": 2, "ωB97M-V": 2, "Hartree–Fock": 6, "MP2": 2, "CCSD(T)": 2}, "next_configuration_eV": 0.31, "starts_tried": 18}, {"distance_Å": 1.4, "screening": 0.0013, "electrons": "39 σ, 42 π, 19 δ, 4 φ", "spin": 4, "S²": 6.02, "highest_filled_level_eV": -3.55, "dipole_D": 0.3, "spin_in_other_methods": {"Hartree–Fock": 6}, "next_configuration_eV": 0.66, "starts_tried": 24}, {"distance_Å": 1.5, "screening": 0.000877, "electrons": "39 σ, 42 π, 19 δ, 4 φ", "spin": 4, "S²": 6.02, "highest_filled_level_eV": -3.11, "dipole_D": -0.03, "spin_in_other_methods": {"Hartree–Fock": 6, "MP2": 6, "CCSD(T)": 6}, "next_configuration_eV": 0.25, "starts_tried": 25}, {"distance_Å": 1.6, "screening": 0.00055, "electrons": "40 σ, 42 π, 18 δ, 4 φ", "spin": 6, "S²": 12.02, "highest_filled_level_eV": -3.6, "dipole_D": -0.08, "spin_in_other_methods": {"LDA": 4}, "next_configuration_eV": 0.42, "starts_tried": 17}, {"distance_Å": 1.8, "screening": 0.000131, "electrons": "40 σ, 42 π, 18 δ, 4 φ", "spin": 6, "S²": 12.03, "highest_filled_level_eV": -4.11, "dipole_D": -0.48, "starts_tried": 13}, {"distance_Å": 2.0, "screening": -8.26e-05, "electrons": "40 σ, 42 π, 18 δ, 4 φ", "spin": 6, "S²": 12.02, "highest_filled_level_eV": -4.4, "dipole_D": -0.95, "starts_tried": 14}, {"distance_Å": 2.2, "screening": -0.000185, "electrons": "40 σ, 42 π, 18 δ, 4 φ", "spin": 6, "S²": 12.02, "highest_filled_level_eV": -4.61, "dipole_D": -1.49, "starts_tried": 13}]}, "convergence_with_the_basis": [{"distance_Å": 0.45, "r²SCAN_eV": {"double_zeta": 3471.0, "triple_zeta": 3423.4, "quadruple_zeta": 3419.0}, "triple_over_quadruple_in_%": 0.1}, {"distance_Å": 0.9, "r²SCAN_eV": {"double_zeta": 261.1, "triple_zeta": 255.2, "quadruple_zeta": 253.8}, "triple_over_quadruple_in_%": 0.5}, {"distance_Å": 1.4, "r²SCAN_eV": {"double_zeta": 27.03, "triple_zeta": 26.34, "quadruple_zeta": 26.24}, "triple_over_quadruple_in_%": 0.4}, {"distance_Å": 1.8, "r²SCAN_eV": {"double_zeta": 2.169, "triple_zeta": 2.068, "quadruple_zeta": 2.054}, "triple_over_quadruple_in_%": 0.7}], "against_VASP": {"about": "How close VASP's PAW files can come. These are other runs than those above: r²SCAN without spin and with Fermi smearing of 0.3 eV, for the pair and its atoms, so that both codes treat spin and occupations alike. The values are free energies. VASP had its PBE-made files, a cubic box of 11 Å and the stated cutoff. Its error is against PySCF with all electrons, and includes those of its frozen cores, its overlapping spheres, its cutoff and its box, and that of PySCF's basis. The box's reached 3.5% in tests with Cs, at 3 eV. VASP's error is given as a percentage only where the all-electron repulsion is over 3 eV. A null is a run that didn't converge or finish, as VASP's may not where its spheres overlap far.", "values": [{"distance_Å": 1.0, "all_electrons_eV": 152.6, "VASP_eV": {"Mn and Au at 400 eV": 53.09, "Mn_pv and Au at 400 eV": 85.54, "Mn_sv_GW and Au_sv_GW at 900 eV": 187.3}, "error_in_%": {"Mn and Au at 400 eV": -65.2, "Mn_pv and Au at 400 eV": -43.9, "Mn_sv_GW and Au_sv_GW at 900 eV": 22.7}}, {"distance_Å": 1.1, "all_electrons_eV": 94.21, "VASP_eV": {"Mn and Au at 400 eV": 32.75, "Mn_pv and Au at 400 eV": 52.69, "Mn_sv_GW and Au_sv_GW at 900 eV": 112.7}, "error_in_%": {"Mn and Au at 400 eV": -65.2, "Mn_pv and Au at 400 eV": -44.1, "Mn_sv_GW and Au_sv_GW at 900 eV": 19.6}}, {"distance_Å": 1.2, "all_electrons_eV": 58.77, "VASP_eV": {"Mn and Au at 400 eV": 21.8, "Mn_pv and Au at 400 eV": 34.72, "Mn_sv_GW and Au_sv_GW at 900 eV": 68.28}, "error_in_%": {"Mn and Au at 400 eV": -62.9, "Mn_pv and Au at 400 eV": -40.9, "Mn_sv_GW and Au_sv_GW at 900 eV": 16.2}}, {"distance_Å": 1.3, "all_electrons_eV": 36.67, "VASP_eV": {"Mn and Au at 400 eV": 15.69, "Mn_pv and Au at 400 eV": 24.04, "Mn_sv_GW and Au_sv_GW at 900 eV": 41.07}, "error_in_%": {"Mn and Au at 400 eV": -57.2, "Mn_pv and Au at 400 eV": -34.4, "Mn_sv_GW and Au_sv_GW at 900 eV": 12.0}}, {"distance_Å": 1.4, "all_electrons_eV": 22.51, "VASP_eV": {"Mn and Au at 400 eV": 11.56, "Mn_pv and Au at 400 eV": 16.78, "Mn_sv_GW and Au_sv_GW at 900 eV": 24.32}, "error_in_%": {"Mn and Au at 400 eV": -48.6, "Mn_pv and Au at 400 eV": -25.5, "Mn_sv_GW and Au_sv_GW at 900 eV": 8.0}}, {"distance_Å": 1.5, "all_electrons_eV": 13.29, "VASP_eV": {"Mn and Au at 400 eV": 8.13, "Mn_pv and Au at 400 eV": 11.27, "Mn_sv_GW and Au_sv_GW at 900 eV": 14.01}, "error_in_%": {"Mn and Au at 400 eV": -38.8, "Mn_pv and Au at 400 eV": -15.2, "Mn_sv_GW and Au_sv_GW at 900 eV": 5.4}}, {"distance_Å": 1.6, "all_electrons_eV": 7.233, "VASP_eV": {"Mn and Au at 400 eV": 5.067, "Mn_pv and Au at 400 eV": 6.881, "Mn_sv_GW and Au_sv_GW at 900 eV": 7.548}, "error_in_%": {"Mn and Au at 400 eV": -29.9, "Mn_pv and Au at 400 eV": -4.9, "Mn_sv_GW and Au_sv_GW at 900 eV": 4.4}}, {"distance_Å": 1.8, "all_electrons_eV": 0.663, "VASP_eV": {"Mn and Au at 400 eV": 0.394, "Mn_pv and Au at 400 eV": 0.874, "Mn_sv_GW and Au_sv_GW at 900 eV": 0.753}}, {"distance_Å": 2.0, "all_electrons_eV": -1.997, "VASP_eV": {"Mn and Au at 400 eV": -2.016, "Mn_pv and Au at 400 eV": -1.925, "Mn_sv_GW and Au_sv_GW at 900 eV": -1.956}}, {"distance_Å": 2.2, "all_electrons_eV": -2.865, "VASP_eV": {"Mn and Au at 400 eV": -2.855, "Mn_pv and Au at 400 eV": -2.834, "Mn_sv_GW and Au_sv_GW at 900 eV": -2.835}}]}, "run_times": ["a free atom's levels in PySCF, in r²SCAN and then Hartree–Fock, to choose its frozen core, 2 runs (1 atoms): 7 to 28 s each on 16 vCPUs (AMD EPYC).", "all-electron runs of a free atom in PySCF: a search of its configurations in r²SCAN, and then LDA, PBE0, ωB97M-V, Hartree–Fock, MP2 and CCSD(T), 2 runs (1 atoms): 27 to 216 s each on 16 vCPUs (AMD EPYC).", "all-electron runs of the pair at each distance in PySCF: a search of its configurations in r²SCAN, and then LDA, PBE0, ωB97M-V, Hartree–Fock, MP2 and CCSD(T) (2 atoms): 7,300 s on 32 vCPUs (AMD EPYC).", "a search of the pair's configurations, in all-electron Hartree–Fock in PySCF (2 atoms): 2,242 s on 32 vCPUs (AMD EPYC).", "all-electron runs of a free atom in PySCF, from each high-spin filling of its s and d orbitals: r²SCAN, LDA, PBE0, ωB97M-V, Hartree–Fock, MP2 and CCSD(T), 2 runs (1 atoms): 72 to 109 s each on 16 vCPUs (AMD EPYC).", "all-electron r²SCAN single points without spin in PySCF, of the pair and its atoms (2 atoms): 477 s on 16 vCPUs (Intel Xeon)."]}